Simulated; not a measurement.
{"formula": "Ti4Ni2O", "space_group": "Fd-3m", "property": "magnetic ground state among collinear orders", "method": {"name": "r²SCAN", "program": "dft", "known_error": "On metals of V to Ni other than oxides and halides in our tests, it told rightly whether a magnet has a net moment or is an antiferromagnet in 82 of 96, made strong magnets' net moments 14% too large on average, and gave moments to 13 of 22 that have no magnetic order."}, "notes": ["The moments are spins alone, and a site's is that within a sphere whose radius is about 0.4 of its atom's shortest bond.", "A label such as Ti1 counts that element's sites, in the structure's order.", "The polarisation is averaged over about 0.1 eV.", "Moments that are too large can reverse the polarisation's sign, as they do in iron.", "In our tests r²SCAN made most magnetic metals' net moments too large, a few by over half. A weak moment can be several times too large, and even a large one may not be real."], "caution": "Some of these results are doubtful; see the notes after them.", "values": {"magnetic_order": "ferromagnetic", "kind_of_order_is_decided_in_this_method": true, "net_moment_μB_per_formula_unit": 3.09, "magnetisation_T": 0.4, "site_moments_μB": {"Ti1": 0.09, "Ti2": 0.46, "Ni": 0.41}, "spin_polarisation_at_fermi_level_percent": 42, "list_of_orders": [{"order": "parallel spins", "energy_meV_per_magnetic_atom": 0}, {"order": "spins opposed in half of the Ni–Ni pairs at 2.62 Å, none of the Ni–Ti2 pairs at 2.69 Å, none of the Ti2–Ti2 pairs at 2.93 Å, 1/4 at 3.01 Å, none at 4.14 Å and 1/4 at 4.20 Å (0.3 μB on Ti and 0.3 μB on Ni)", "energy_meV_per_magnetic_atom": 9.3}, {"order": "spins opposed in none of the Ni–Ni pairs at 2.62 Å, 1/5 of the Ni–Ti2 pairs at 2.69 Å, half of the Ti2–Ti2 pairs at 2.93 Å, 1/8 at 3.01 Å, all at 4.14 Å and 7/10 at 4.20 Å (0.4 μB on only 5/6 of the Ti)", "energy_meV_per_magnetic_atom": 12.5}, {"order": "spins opposed in none of the Ti2–Ti2 pairs at 2.93 Å, all at 3.01 Å, none at 4.14 Å and all at 4.20 Å (0.3 μB on Ti and 0.1 μB on Ni)", "energy_meV_per_magnetic_atom": 14.9}]}, "structure": {"origin_choice": 2, "cell": {"a": 11.284}, "sites": [["Ti", "16c", 0, 0, 0], ["Ti", "48f", 0.4416, 0.125, 0.125], ["Ni", "32e", 0.207, 0.207, 0.207], ["O", "16d", 0.5, 0.5, 0.5]], "relaxed_in": "r²SCAN", "starting_structure": "a measured one from the Crystallography Open Database"}, "ground_state": {"method": "r²SCAN", "program": "dft", "energy_above_hull_meV_per_atom": 0}, "notes_on_the_results": {"notes": ["By their coarse meshes of k-points, the list's energies can be several meV off.", "The pairs that O bridges at over 140° are Ti–O–Ti at 4.20 Å (180°).", "This is the lowest state found from 13 collinear starts. The list's distances and energies, per magnetic atom, are from rougher runs with fewer k-points, on the structure relaxed from parallel spins. With the two compared states relaxed and with the full k-points, the best other state lies 6.7 meV per magnetic atom higher. The list leaves out further states, from +23 up. The atoms that count as magnetic here are 3/4 of the Ti and all of the Ni."]}}